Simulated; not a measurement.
{"formula": "Cs2VO4H", "space_group": "Cmc2_1", "property": "spin–orbit splittings at the band edges", "method": {"name": "r²SCAN with spin–orbit coupling", "program": "dft", "known_error": "In our tests on 11 semiconductors with no atom heavier than tellurium, r²SCAN's split-off energies were typically 5% under the measured ones (in Carrier and Wei, arXiv:cond-mat/0403409), while its gaps are usually too narrow, and its spin splittings have had only one test against measurement (Sakano et al., arXiv:1205.3005)."}, "notes": ["The bands, and so the gap, were made self-consistent with spin–orbit coupling, with no atom moved.", "Coordinates of k are in the reciprocal axes of the conventional cell.", "The remaining notes are on the crystal's structure and ground state.", "In a chromate or an alkali metal's vanadate, the gap in r²SCAN can be too wide, as four were by 15 to 23% in our tests."], "structure": {"cell": {"a": 5.188, "b": 13.027, "c": 10.182}, "sites": [["Cs", "4a", 0, 0.0781, 0], ["Cs", "4a", 0, 0.3652, 0.1615], ["V", "4a", 0, 0.3419, 0.7923], ["O", "4a", 0, 0.2146, 0.7648], ["O", "4a", 0, 0.4052, 0.6481], ["O", "8b", 0.2302, 0.1244, 0.3856], ["H", "4a", 0, 0.1299, 0.3808]], "relaxed_in": "r²SCAN", "starting_structure": "a calculated one from the Alexandria database"}, "values": {"r²SCAN_gap_without_the_coupling_eV": 4.05, "r²SCAN_gap_with_the_coupling_eV": 4.04, "valence_top_at": "near k = (0, 0.67, 0)", "conduction_bottom_at": "near k = (0, 0.67, 0)", "valence_spin_splitting_meV": 11, "conduction_spin_splitting_meV": 2}, "ground_state": {"method": "r²SCAN", "program": "dft", "energy_above_hull_meV_per_atom": 69, "magnetic_order": "none"}, "notes_on_the_results": {"notes": ["Without the coupling, neither edge is a threefold level that lies clear of the other bands, so no split-off energy is given.", "Spins at the valence edge: the band's two branches lie 11 meV apart. The edge lies 0.161 Å⁻¹ from the zone-boundary point k = (0, 1, 0), where time reversal makes them meet, and 9.2 meV higher than the band there. The mean of the two branches is higher at the edge too, and without the coupling the edge already lies 0.16 Å⁻¹ from that point. So it has been moved by something besides the splitting, and no linear coefficient describes it. Close to that point the band's branches part by 2αk, with α of 0.14 eV Å along [0 1 0] and next to nothing across it, which doesn't count as the edge's.", "Spins at the conduction edge: the band's two branches lie 2.0 meV apart. The edge lies 0.080 Å⁻¹ from the zone-boundary point k = (0, 1, 0), where time reversal makes them meet, and 3.5 meV lower than the band there. That is more than the splitting, so the edge has been moved by something else, and no linear coefficient describes it."]}, "run_times": {"this_property": ["r²SCAN+SOC single point with band energies (16 atoms, 45 k-points, with a search for the band edges over many further k-points): 39 s on 16 vCPUs (Intel Xeon)."]}}